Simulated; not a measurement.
{"formula": "ZnWO4", "space_group": "P2/c", "property": "the elastic constants, and the bulk, shear and Young's moduli", "method": {"name": "small strains, starting from the crystal as relaxed in BLYP", "program": "our DFT code", "run_in": "BLYP", "as_run": ["Our DFT code strained the relaxed crystal, in BLYP."], "by_quantity": ["elastic constant C₁₁, elastic constant C₁₂, elastic constant C₁₃, elastic constant C₃₃, elastic constant C₄₄, elastic constant C₆₆: BLYP; from a calculation that gave no moduli"], "in_general": "The cell is strained slightly along each independent direction, its atoms are relaxed, and the elastic constants are read from the stresses, in the ground state's own method and magnetic order. The moduli are Hill's means for a dense polycrystal at 0 K. They say how a perfect crystal gives at first, and nothing of when it yields or breaks. Our DFT code, VASP or ABINIT gives the forces and stresses, and our own scripts fit the constants to them. Outside our DFT code they also relax the atoms, and they correct VASP's stress for its cutoff."}, "notes": ["Our DFT code strained the relaxed crystal, in BLYP."], "caution": "Some of these results are doubtful; see the notes after them.", "values": {"bulk_modulus_in_GPa": null, "shear_modulus_in_GPa": null, "Young's_modulus_in_GPa": null}, "structure": {"cell": {"a": 4.782, "b": 5.942, "c": 4.994, "beta": 91.32}, "sites": [["Zn", "2e", 0, 0.1895, 0.25], ["W", "2f", 0.5, 0.681, 0.25], ["O", "4g", 0.2461, 0.1315, 0.5936], ["O", "4g", 0.286, 0.3944, 0.0601]], "relaxed_in": "BLYP", "starting_structure": "a measured one from the Crystallography Open Database"}, "notes_on_the_results": {"notes": ["Elastic constants in GPa (atoms relaxed under strains of about 1%, x along a and y in the plane of a and b): C₁₁ = 188, C₁₂ = 54.3, C₁₃ = 98.2, C₂₂ = 115, C₂₃ = 94.9, C₃₃ = 255, C₄₄ = 40.8, C₅₅ = 54.4, C₆₆ = 1.7, C₁₅ = 22.3, C₂₅ = 30.1, C₃₅ = 2.4, C₄₆ = 8.9.", "No moduli are given, since a strain in the proportions ε₄ = −0.2, ε₆ = 1 costs too little to tell whether the crystal is mechanically stable."]}, "run_times": {"this_calculation": ["Our DFT code, BLYP relaxation in a fixed cell for the elastic constants, 7 runs (12 atoms, 144 k-points): from 3 s (1 step) to 30 s (9 steps) on 16 vCPUs, summing to 2.4 min.", "Our DFT code, BLYP relaxation in a fixed cell for the elastic constants, 2 runs (12 atoms, 144 k-points): 29 s (6 steps) and 30 s (7 steps) on 4 vCPUs (AMD EPYC).", "Together these used 43 vCPU-minutes."]}}